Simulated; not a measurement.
{"material": "amorphous Pb₅₀Ta₅₀ oxide", "nominal_atomic_percent": {"O": 63.64, "Pb": 18.18, "Ta": 18.18}, "how_its_cells_were_made": "The learned potential PET-MAD-S 1.6 cooled 6 melts of about 99 atoms (starting temperature 4300 to 4500 K) at 94 to 99 K/ps, with its pressure corrected to DFT's, to 45% of their starting temperature, and then to 300 K in a few ps. VASP, in r²SCAN+rVV10 without spin, then relaxed each glass's atoms and volume at 0 K. Springs kept the hot anions from pairing. So fast a quench leaves more disorder than a real glass has, and the composition may really crystallise or unmix.", "cell": "Number 2 of 6. One cell's values scatter about the glass's.", "atoms_in_the_cell": {"O": 63, "Pb": 18, "Ta": 18}, "structure": {"method": "A learned potential's quench, last relaxed in r²SCAN+rVV10 by our DFT code.", "cubic_cell_side_angstrom": 11.962, "positions_angstrom": {"O": [[2.33, 8.98, 6.91], [8.56, 4.12, 8.78], [9.53, 8.53, 1.29], [4.97, 4.61, 4.26], [4.32, 8.34, 0.79], [4.35, 1.27, 2.27], [6.5, 2.38, 4.04], [6.53, 6.03, 1.08], [11.56, 3.29, 2.36], [1.19, 7.48, 4.96], [5.3, 5.8, 7.88], [7.17, 10.72, 5.52], [10.68, 3.85, 5.01], [3.01, 2.4, 4.84], [4.59, 10.92, 0.06], [4.21, 5.46, 11.42], [2.12, 11.55, 1.27], [4.73, 8.2, 10.08], [3.56, 5.96, 5.74], [5.56, 3.49, 10.15], [3.39, 10.83, 9.64], [11.63, 1.41, 5.59], [2.3, 4.71, 3.07], [0.22, 8.11, 1.55], [0.85, 11.96, 10.34], [1.66, 9.59, 11.72], [6.96, 5.87, 10.4], [6.51, 0.04, 3.08], [4.41, 3.6, 6.69], [8.5, 9.83, 8.05], [2.93, 11.85, 6.72], [6.35, 6.8, 5.36], [1.32, 4.54, 5.62], [8.49, 0.36, 8.21], [4.02, 9.13, 4.73], [7.9, 3.74, 11.48], [10.27, 2.12, 0.24], [9.03, 6.43, 0.05], [11.38, 10.81, 1.76], [8.45, 0.62, 10.77], [8.19, 2.26, 2.0], [7.21, 4.23, 6.38], [5.28, 0.91, 6.09], [11.16, 3.74, 7.72], [10.24, 10.71, 5.95], [1.08, 10.65, 4.93], [11.49, 5.57, 1.09], [3.06, 1.25, 11.34], [6.55, 10.42, 10.09], [1.65, 2.31, 7.15], [10.49, 4.49, 10.89], [8.35, 1.03, 5.68], [6.79, 8.35, 2.87], [6.59, 1.18, 0.46], [1.07, 3.25, 11.83], [9.58, 10.03, 10.57], [2.16, 9.32, 2.91], [5.58, 3.54, 1.21], [9.34, 6.71, 9.11], [3.82, 1.88, 8.56], [11.47, 7.65, 10.84], [7.06, 8.78, 0.24], [8.77, 6.57, 2.95]], "Pb": [[4.72, 7.35, 3.4], [9.3, 10.69, 0.99], [4.15, 10.16, 7.54], [10.2, 1.97, 3.75], [5.13, 0.93, 10.44], [7.02, 2.66, 8.09], [6.51, 7.43, 8.78], [4.33, 10.88, 2.43], [0.4, 11.56, 6.76], [8.11, 8.01, 4.64], [0.07, 5.46, 3.52], [2.26, 1.92, 1.68], [2.87, 7.3, 11.36], [9.42, 5.05, 6.85], [10.62, 8.6, 9.01], [1.39, 2.11, 9.73], [3.85, 4.3, 8.92], [1.84, 6.66, 6.95]], "Ta": [[8.88, 5.3, 10.26], [6.67, 0.67, 4.86], [2.13, 9.13, 4.95], [10.82, 7.27, 0.52], [3.12, 4.29, 4.64], [8.65, 11.18, 6.61], [1.0, 9.89, 1.56], [5.41, 9.27, 11.51], [6.09, 1.98, 2.19], [0.1, 3.14, 6.26], [5.62, 5.2, 6.04], [3.48, 1.69, 6.69], [2.39, 11.34, 11.12], [7.81, 7.31, 1.53], [11.39, 3.69, 0.5], [8.25, 11.02, 9.67], [5.86, 4.74, 11.68], [8.36, 2.05, 0.14]]}}, "density": {"method": "The volume that VASP's r²SCAN+rVV10 gave after the learned potential's quench.", "known_error": "It was 4% from the measured density (root mean square) in 45 oxide glasses and dense films.", "g_per_cm3": 7.76}, "thermal_conductivity": {"method": "Calculated by the harmonic theory of Allen and Feldman, in r²SCAN+rVV10 without spin, by our plane-wave PAW DFT code. That relaxed the cell's atoms again at its volume, to 0.003 eV/Å, and found its force constants by perturbation theory, at 500 eV and Γ. They were interpolated to 4×4×4 wavevectors, with the long-ranged forces of the Born charges. A mode's diffusivity sums its couplings to the others by the heat flux, and we gave that sum's delta function a Gaussian's standard deviation of 0.86 meV, which is four spacings of the lower half of the modes. The modes have Bose–Einstein statistics, and the structure is frozen at every temperature. Anharmonicity, the long free paths of sound waves, any electrons' heat and a film's interfaces are left out.", "known_error": "It usually reads low, and it failed its check on films. For about 55 bulk oxide glasses at room temperature, it gave a median 0.8 of the measured value, and 0.65 to 1.1 for eight in ten. About a quarter of those were measured as diffusivities, which we multiplied by our own heat capacities. For 19 oxide and nitride films the median was 0.8 too, but that range was 0.5 to 1.6, and it predicted the changes between one laboratory's films no better than assuming none. In–Zn and In–Ga–Zn oxides read 0.45 to 0.75, and no oxide of Hf or Zr could be checked. Other temperatures are nearly unchecked, and the cold values can be much lower still, as Si₃N₄'s was at 100 K.", "cautions": ["Some of these results are doubtful; see the notes after them."], "at_300_k_w_per_m_k": 0.397, "along_x_y_and_z_at_300_k_w_per_m_k": [0.372, 0.412, 0.408], "by_temperature_w_per_m_k": {"100 K": 0.224, "150 K": 0.288, "200 K": 0.336, "250 K": 0.371, "300 K": 0.397, "400 K": 0.431, "500 K": 0.45, "600 K": 0.461}, "notes_on_the_results": {"cautions": ["In this cell, some interpolated modes away from Γ are imaginary, and are left out."]}}, "dielectric_response": {"method": "Perturbation theory in r²SCAN+rVV10 by our DFT code, on a shifted 2×2×2 mesh, with the ions' part from the harmonic modes at Γ. One soft mode can dominate that part in a cell.", "known_error": "These weren't themselves checked against measurements. In 356 oxide cells both constants were a median 2% above those of a method in VASP, whose static constant erred by about 25% against measured oxides. That one was 1.6 to 1.8 times too high for five of nine films with much La or Zr, and only 0.4 to 0.6 of the four highest measured constants, those of Nb₂O₅, SrTa₂O₆, LaLuO₃ and a bismuth borate.", "electronic_dielectric_constant": 4.26, "static_dielectric_constant": 24.0, "mean_born_charges_e": {"O": -2.45, "Pb": 3.02, "Ta": 5.56}}, "run_times": ["r²SCAN+rVV10 relaxation, perturbation theory with a field and Allen–Feldman sums in our DFT code (99 atoms): 699 s on 16 vCPUs (AMD EPYC)."]}